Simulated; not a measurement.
{"reaction": "TaCl4(OEt) → TaCl3(OEt) + Cl", "what": "Loss of Cl from tetrachloro(ethoxo)tantalum as a radical, in the gas", "ligands": {"OEt": "ethoxo"}, "about": "Each species is calculated as one uncharged molecule in vacuum, in its lowest form found, whatever its form in a real solid, liquid or vapour. Molecules are chosen to fill series, and some have never been made.", "series": ["Loss of Cl from TaCl4Z as a radical, in the gas"], "method": {"program": "The DFT code, in Gaussian basis sets, with all electrons and scalar relativity (X2C).", "structures": "Shapes, conformers and spins were searched with the learned potential OrbMol-v2. The lowest few of each spin were then relaxed in PBE0-D3(BJ), which also gave the harmonic vibrations. That used x2c-TZVPPall on C and H, and the energies' basis on other atoms.", "energies": "Single points on those structures, each with a search for lower electronic states, in x2c-TZVPPall (quadruple zeta from K on) with added diffuse functions, and with no counterpoise correction. Open shells are unrestricted, and so is a singlet where that lowers it. Each species has the spin that is lowest in ωB97M-V, which is the main method. ωB97M(2) is a double hybrid. Its second-order term can fail badly for a partly filled d shell, above all in the first row.", "CCSD(T)": "On restricted Hartree–Fock orbitals, in x2c-TZVPPall, plus MP2's change on going to x2c-QZVPPall with added diffuse functions. Hf to Hg instead have cc-pwCVTZ-PP and cc-pwCVQZ-PP, with core potentials. The valence is correlated, with any shells just under it, and the rest is frozen. It isn't extrapolated to a complete basis.", "thermal_terms": "An ideal gas at 1 bar, of rigid rotors with PBE0-D3(BJ)'s unscaled harmonic vibrations. The entropy of modes under about 100 cm⁻¹ is damped by Grimme's formula. Only one conformer counts, so entropies and free energies of floppy molecules are rough. All the methods share these terms, and the spin–orbit shift.", "charges_and_bond_orders": "Intrinsic charges and spin populations come from the DFT code's own form of intrinsic atomic orbitals, and bond orders are Wiberg–Mayer indices in similar orbitals.", "spin_orbit_coupling": "Its shift is that of self-consistent two-component PBE0, in a triple-zeta basis with spin–orbit core potentials on heavy atoms. A light degenerate radical has its first-order lowering instead, and a free F, Cl or Br atom has its hydride's shift plus that lowering (an atom's from the DFT code's built-in PBE atom)."}, "check_against_measurements": "On 30 measured transition metals' bond enthalpies (nearly all to F, Cl or methyl, and none of them to Zr or Hf), ωB97M-V is off by a mean of 18 kJ/mol (4.8%), and passes the marks that were set beforehand. Its changes between like molecules are 23% off, and 47 of the 49 clear ones have the right sign. The other methods' mean errors are PBE0-D3(BJ) 3.7%, r²SCAN-D4 6.2%, ωB97M(2) 5.3%, CCSD(T) 3.8% on 25. CCSD(T)'s leaves out 1 case with a free Cu atom or opposed spins, withheld by a rule made after this check showed that such values can be far off.", "check_of_the_search": "Of 139 random reactions that were searched again, with 2.5 times the effort and other random starts, 0 of 263 species and 2 of 32 saddles came out over 4 kJ/mol lower. The largest fall in a barrier was 41 kJ/mol (13%). The reaction enthalpies moved by a mean of 0.1 kJ/mol (0.04%). That leaves out 1 whose repeat hadn't ended.", "products_less_reactants": {"enthalpy_at_298_K_kJ_per_mol": {"ωB97M-V": 372.0, "PBE0-D3(BJ)": 378.3, "r²SCAN-D4": 389.0, "ωB97M(2)": 381.3, "CCSD(T)": 376.7}, "agreement": "The 5 values agree on its sign. They span 17 kJ/mol, or 5% of ωB97M-V's.", "its_parts_kJ_per_mol": {"ωB97M-V electronic energy": 380.1, "spin–orbit shift": -5.8, "PBE0-D3(BJ) zero-point energy": -4.7, "heating to 298 K": 2.4}, "PBE0-D3(BJ)_entropy_at_298_K_J_per_mol_K": 141, "ωB97M-V_Gibbs_energy_at_1_bar_kJ_per_mol": {"298 K": 330, "500 K": 302, "700 K": 273}, "D3(BJ)_dispersion's_part_of_PBE0's_value_kJ_per_mol": 10.9}, "the_broken_bond_in_PBE0-D3(BJ)": {"ligand": "Cl", "distances_Å": {"Ta–Cl": 2.345}, "bond_order": 0.86, "relaxed_force_constant_N_per_m": 197, "ligand's_intrinsic_charge_e": -0.37, "ligand's_Bader_charge_e": -0.59, "electronic_energy_to_part_the_unrelaxed_fragments_kJ_per_mol": 464, "their_relaxation_afterwards_kJ_per_mol": {"the rest": -78, "the ligand": 0}}, "ceilings_on_the_rate": {"method": "A rough ceiling, as no path was searched: the equilibrium constant, times the rate at which the two products would rejoin if every collision of hard spheres 5 Å across did so, and at most kT/h. A barrier to rejoining, a change of spin or the need to line up makes the real rate lower, perhaps by powers of ten. It's the forward rate alone, in the high-pressure limit, so a small molecule at a reactor's pressure can be far slower, and a surface far faster. The rates aren't checked against measurements, and an error of 10 kJ/mol changes one 8-fold at 300 °C. The methods share their entropies, whose error can be tenfold too, and isn't in the spread.", "200 °C": {"log10_of_the_rate_per_s": {"ωB97M-V": -23.9, "PBE0-D3(BJ)": -24.6, "r²SCAN-D4": -25.8, "ωB97M(2)": -24.9, "CCSD(T)": -24.4}, "spread_across_methods_in_powers_of_ten": 1.9, "in_ωB97M-V": {"set_by": "the products' parting", "ΔH_kJ_per_mol": 372, "log10_of_the_prefactor_of_exp(−ΔH/RT)_per_s": 17.2}}, "300 °C": {"log10_of_the_rate_per_s": {"ωB97M-V": -16.8, "PBE0-D3(BJ)": -17.3, "r²SCAN-D4": -18.3, "ωB97M(2)": -17.6, "CCSD(T)": -17.2}, "spread_across_methods_in_powers_of_ten": 1.5, "in_ωB97M-V": {"set_by": "the products' parting", "ΔH_kJ_per_mol": 372, "log10_of_the_prefactor_of_exp(−ΔH/RT)_per_s": 17.1}}, "400 °C": {"log10_of_the_rate_per_s": {"ωB97M-V": -11.8, "PBE0-D3(BJ)": -12.3, "r²SCAN-D4": -13.1, "ωB97M(2)": -12.5, "CCSD(T)": -12.1}, "spread_across_methods_in_powers_of_ten": 1.3, "in_ωB97M-V": {"set_by": "the products' parting", "ΔH_kJ_per_mol": 372, "log10_of_the_prefactor_of_exp(−ΔH/RT)_per_s": 17.1}}}, "species": [{"species": "TaCl4(OEt)", "name": "tetrachloro(ethoxo)tantalum", "formula": "C2H5Cl4OTa", "spin": "singlet", "starts_relaxed": {"by the learned potential": 32, "by DFT, until clearly higher": 4}, "in_PBE0-D3(BJ)": {"bonds_to_the_centre": [{"ligand": "Cl", "count": 2, "distances_Å": {"Ta–Cl": 2.289}, "bond_order": 0.99, "relaxed_force_constant_N_per_m": 234, "ligand's_intrinsic_charge_e": -0.3}, {"ligand": "Cl", "count": 1, "distances_Å": {"Ta–Cl": 2.345}, "bond_order": 0.86, "relaxed_force_constant_N_per_m": 197, "ligand's_intrinsic_charge_e": -0.37}, {"ligand": "Cl", "count": 1, "distances_Å": {"Ta–Cl": 2.325}, "bond_order": 0.91, "relaxed_force_constant_N_per_m": 220, "ligand's_intrinsic_charge_e": -0.34}, {"ligand": "OEt", "count": 1, "distances_Å": {"Ta–O": 1.816}, "bond_order": 1.2, "relaxed_force_constant_N_per_m": 472, "ligand's_intrinsic_charge_e": -0.15}], "angles_degrees": {"Cl–Ta–Cl": [89, 90, 126, 177], "Cl–Ta–O": [89, 93, 117]}, "centre's_charge_e": {"intrinsic": 1.44, "Bader": 2.71}, "dipole_moment_D": 3.72, "highest_filled_level_eV": -8.64, "orbital_gap_eV": 5.45, "zero_point_energy_kJ_per_mol": 198.9, "entropy_at_298_K_J_per_mol_K": 476, "strongest_harmonic_infrared_bands_[cm⁻¹,km/mol]": [[358, 169], [395, 108], [1113, 55], [1138, 405], [1168, 46]], "atoms_Å": "Ta 0.000 0.000 0.000; Cl -0.377 -1.332 -1.822; Cl -1.744 -1.110 1.107; Cl 1.372 -0.492 1.765; Cl 1.778 1.007 -1.108; C -3.113 2.108 -0.786; C -2.184 2.185 0.397; O -0.952 1.543 0.106; H -3.344 1.069 -1.025; H -4.047 2.620 -0.548; H -2.671 2.584 -1.662; H -1.943 3.216 0.660; H -2.607 1.684 1.272"}}, {"species": "TaCl3(OEt)", "name": "trichloro(ethoxo)tantalum", "formula": "C2H5Cl3OTa", "spin": "doublet", "⟨S²⟩_in_ωB97M-V": 0.752, "starts_relaxed": {"by the learned potential": 24, "by DFT, until clearly higher": 3}, "in_PBE0-D3(BJ)": {"bonds_to_the_centre": [{"ligand": "Cl", "count": 3, "distances_Å": {"Ta–Cl": 2.289}, "bond_order": 0.99, "relaxed_force_constant_N_per_m": 252, "ligand's_intrinsic_charge_e": -0.34}, {"ligand": "OEt", "count": 1, "distances_Å": {"Ta–O": 1.838}, "bond_order": 1.16, "relaxed_force_constant_N_per_m": 473, "ligand's_intrinsic_charge_e": -0.21}], "angles_degrees": {"Cl–Ta–Cl": [99, 128], "Cl–Ta–O": [101, 132]}, "centre's_charge_e": {"intrinsic": 1.24, "Bader": 2.3}, "centre's_intrinsic_spin_population": 0.93, "dipole_moment_D": 3.97, "highest_filled_level_eV": -5.43, "orbital_gap_eV": 3.16, "zero_point_energy_kJ_per_mol": 194.1, "entropy_at_298_K_J_per_mol_K": 452, "strongest_harmonic_infrared_bands_[cm⁻¹,km/mol]": [[376, 54], [386, 156], [552, 44], [1164, 448], [3054, 43]], "atoms_Å": "Ta 0.000 0.000 0.000; Cl -2.225 0.034 0.535; Cl 0.105 1.892 -1.294; Cl 1.797 0.380 1.366; C 0.758 -2.259 -2.724; C 0.517 -2.802 -1.337; O 0.237 -1.775 -0.411; H 0.974 -3.079 -3.411; H 1.607 -1.574 -2.733; H -0.121 -1.727 -3.093; H 1.393 -3.341 -0.966; H -0.332 -3.490 -1.323"}}, {"species": "Cl", "name": "chlorine atom", "formula": "Cl", "smiles": "[Cl]", "spin": "doublet", "⟨S²⟩_in_ωB97M-V": 0.752}], "run_times": ["search over shapes, conformers and spins, with the learned potential OrbMol-v2, 2 runs (12 to 13 atoms): 83 to 96 s each on 4 vCPUs (AMD EPYC).", "PBE0-D3(BJ) relaxations and vibrations, in the DFT code, 2 runs (12 to 13 atoms): 756 to 1,149 s each on 8 vCPUs (AMD EPYC).", "single points in four functionals, with PBE0's charges and bond orders, in the DFT code, 2 runs (12 to 13 atoms): 144 to 210 s each on 8 vCPUs (AMD EPYC).", "PBE0-D3(BJ) relaxations and vibrations, in the DFT code (1 atoms): 5 s on 4 vCPUs (Intel Xeon).", "single points in four functionals, with PBE0's charges and bond orders, in the DFT code (1 atoms): 7 s on 4 vCPUs (Intel Xeon).", "PBE0 single points without and with spin–orbit coupling, in the DFT code (13 atoms): 16 s on 8 vCPUs (AMD EPYC).", "CCSD(T) in a triple-zeta basis, and MP2 in a quadruple-zeta one, in the DFT code (13 atoms): 493 s on 16 vCPUs (AMD EPYC).", "PBE0 single points without and with spin–orbit coupling, in the DFT code, 2 runs (2 to 12 atoms): 3 to 135 s each on 4 vCPUs (AMD EPYC).", "CCSD(T) in a triple-zeta basis, and MP2 in a quadruple-zeta one, in the DFT code, in which at least one calculation stopped for want of memory (12 atoms): 197 s on 16 vCPUs (AMD EPYC).", "CCSD(T) in a triple-zeta basis, and MP2 in a quadruple-zeta one, in the DFT code (12 atoms): 1,055 s on 32 vCPUs (AMD EPYC).", "CCSD(T) in a triple-zeta basis, and MP2 in a quadruple-zeta one, in the DFT code (1 atoms): 4 s on 4 vCPUs (AMD EPYC).", "PBE0-D3(BJ) single points of the two unrelaxed fragments, in the DFT code (12 atoms): 44 s on 4 vCPUs (AMD EPYC)."]}